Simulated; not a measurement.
{"formula": "GeS2", "space_group": "I-42d", "property": "phonon spectrum", "method": {"name": "harmonic phonons by finite displacements in r²SCAN", "program": "The DFT code for the forces and phonopy 4.13 for the interpolation, with our own scripts for the force constants and sums", "known_error": "In our tests of r²SCAN on insulators without moments, the highest optical frequency at Γ, without any longitudinal shift, was typically 1.3% from the measured one (91 crystals) and the entropy at 298 K 1.2% (62), with nine in ten within about 6 and 4%, but one soft polar mode was 30% too low."}, "notes": ["The force constants are from frozen waves at 10 distinct wavevectors, on a superlattice that is at least 16 Å across.", "The LO–TO splitting is from Born charges and ε∞ found by perturbation theory with r²SCAN.", "The optical frequencies at Γ are without the shift of the longitudinal modes.", "The sums over the modes are given whether or not the crystal survives to each temperature, and leave out anharmonicity and thermal expansion.", "An instability between the calculated wavevectors could be missed, as could a weak one to a uniform strain.", "The Debye temperature is that of a Debye spectrum with the same mean frequency, and can lie far from the usual one, which rests on the sound waves.", "The dispersion's lines are in the reciprocal axes of the conventional cell, and run from Γ up to the wave that doubles the primitive cell. A point with * is interpolated, which is least sure for the lowest branches, and can make a real mode imaginary. At ζ = 0 the longitudinal modes have their shift for that direction.", "Wavevectors q are in the reciprocal axes of the conventional cell.", "The remaining notes are on the crystal's structure and ground state.", "The measured crystal that matches it was made under high pressure, and may be only metastable at normal pressure.", "A real form can lie above another if it is made at high pressure or temperature. DFT can also misrank two forms, as r²SCAN puts rutile above anatase, and hcp Co above bcc.", "The gap in r²SCAN is typically 20 to 30% too narrow, by our tests."], "caution": "The crystal's structure or ground state is in some doubt; see the notes after the results.", "structure": {"cell": {"a": 5.676, "c": 9.018}, "sites": [["Ge", "4a", 0, 0, 0], ["S", "8d", 0.2283, 0.25, 0.125]], "relaxed_in": "r²SCAN", "starting_structure": "a measured one from the Crystallography Open Database"}, "values": {"has_imaginary_modes": false, "highest_frequency_cm-1": 420, "optical_frequencies_at_gamma_cm-1": [102, 102, 154, 156, 162, 162, 201, 299, 370, 373, 373, 376, 376, 404, 404], "highest_longitudinal_frequency_at_gamma_cm-1": 420, "frequencies_at_zone_boundary_cm-1": {"q = (1/2, 0, 1/2)": [45, 54, 101, 102, 112, 132, 138, 160, 167, 187, 318, 359, 368, 373, 390, 403, 409, 409], "q = (0, 0, 1)": [70, 70, 113, 113, 134, 134, 142, 142, 159, 159, 337, 337, 380, 380, 396, 396, 415, 415], "q = (1/2, 1/2, 0)": [73, 73, 92, 92, 115, 115, 147, 147, 190, 190, 339, 339, 371, 371, 391, 391, 413, 413]}, "dispersion_cm-1": {"(ζ, 0, 0)": {"ζ = 0": [0, 0, 0, 102, 105, 155, 156, 162, 166, 201, 299, 370, 373, 376, 377, 403, 404, 420], "ζ = 1/4*": [29, 41, 52, 104, 105, 134, 155, 165, 168, 197, 305, 360, 371, 377, 384, 403, 404, 419], "ζ = 1/2": [49, 75, 87, 97, 112, 113, 154, 161, 168, 188, 320, 352, 369, 382, 385, 404, 404, 416], "ζ = 3/4*": [65, 74, 102, 111, 112, 130, 145, 154, 162, 173, 333, 342, 374, 381, 392, 401, 408, 415], "ζ = 1": [70, 70, 113, 113, 134, 134, 142, 142, 159, 159, 337, 337, 380, 380, 396, 396, 415, 415]}, "(ζ, ζ, 0)": {"ζ = 0": [0, 0, 0, 102, 105, 155, 156, 162, 166, 201, 299, 370, 373, 376, 377, 403, 404, 420], "ζ = 1/8*": [27, 30, 34, 101, 107, 145, 151, 166, 170, 199, 302, 367, 369, 376, 381, 403, 404, 420], "ζ = 1/4": [50, 55, 62, 102, 112, 128, 142, 165, 176, 195, 312, 359, 368, 378, 383, 401, 407, 418], "ζ = 3/8*": [65, 71, 79, 105, 112, 119, 137, 159, 184, 193, 325, 350, 368, 376, 385, 397, 410, 415], "ζ = 1/2": [73, 73, 92, 92, 115, 115, 147, 147, 190, 190, 339, 339, 371, 371, 391, 391, 413, 413]}, "(0, 0, ζ)": {"ζ = 0": [0, 0, 0, 102, 102, 155, 162, 162, 181, 201, 299, 373, 373, 376, 377, 404, 404, 410], "ζ = 1/4*": [27, 27, 35, 102, 102, 154, 160, 160, 179, 196, 303, 369, 374, 374, 382, 405, 405, 408], "ζ = 1/2": [50, 50, 70, 104, 104, 154, 154, 154, 172, 184, 311, 360, 377, 377, 386, 406, 408, 408], "ζ = 3/4*": [65, 65, 103, 109, 109, 146, 146, 153, 164, 164, 324, 349, 379, 379, 391, 401, 413, 413], "ζ = 1": [70, 70, 113, 113, 134, 134, 142, 142, 159, 159, 337, 337, 380, 380, 396, 396, 415, 415]}}, "density_of_states": {"bin_width_cm-1": 25, "percent_of_modes": [0, 3, 8, 7, 12, 9, 10, 7, 0, 0, 0, 0, 4, 4, 12, 11, 15]}, "mean_frequency_cm-1": 235, "mean_frequency_by_element_cm-1": {"Ge": 207, "S": 249}, "debye_temperature_of_the_mean_frequency_K": 452, "widest_gap_cm-1": 98, "branch_groups": [{"branches": 10, "range_cm-1": [0, 201], "kinetic_energy_percent": {"S": 59, "Ge": 41}}, {"branches": 8, "range_cm-1": [299, 420], "kinetic_energy_percent": {"S": 76, "Ge": 24}}], "zero_point_energy_meV_per_atom": 43.8, "vibrational_free_energy_meV_per_atom": {"50 K": 43, "100 K": 40, "200 K": 24, "298 K": -1, "600 K": -118, "1000 K": -332}, "vibrational_entropy_J_per_K_mol_atoms": {"50 K": 3.3, "100 K": 9.5, "200 K": 20.4, "298 K": 28.6, "600 K": 44.8, "1000 K": 57.3}, "isochoric_heat_capacity_J_per_K_mol_atoms": {"50 K": 6.0, "100 K": 12.2, "200 K": 19.1, "298 K": 21.9, "600 K": 24.1, "1000 K": 24.6}, "isochoric_specific_heat_at_298_K_J_per_g_K": 0.48, "mean_on_site_force_constant_N_per_m": {"Ge": 259, "S": 151}, "rms_displacement_along_one_axis_at_298_K_Å": {"Ge": 0.105, "S": 0.123}, "rms_displacement_along_one_axis_at_0_K_Å": {"Ge": 0.043, "S": 0.057}, "rms_displacement_by_axis_at_298_K_Å": {"Ge": {"c": 0.103, "perpendicular to c": 0.106}, "S": {"c": 0.133, "perpendicular to c": 0.117}}}, "measured": ["Measured on GeS2 (amorphous): Debye temperature 170 K (low-temperature limit).", "Measured on GeS2 (phase not stated): heat capacity 15.702 cal/(mol K) (298 K).", "Measured on GeS2 (orthorhombic, Fdd2): standard entropy 87.4 J/(mol K), or 29.1 J/(K·mol of atoms) (298 K).", "Measured on GeS2 (phase not stated): standard entropy 87 J/(mol K), or 29 J/(K·mol of atoms) (298 K).", "Measured on GeS2 (phase not stated): standard entropy 29 J/(K·mol of atoms) (298 K)."], "ground_state": {"method": "r²SCAN", "program": "dft", "energy_above_hull_meV_per_atom": 7, "magnetic_order": "none"}, "notes_on_the_results": {"notes": ["The zone's boundary is listed only where a wave doubles the cell. The softest mode there has 55% of its kinetic energy on Ge and 45% on S. S moves furthest.", "The remaining notes are on the crystal's structure and ground state.", "Its volume ends 6% larger than in the measured structure from which it began, which is beyond the usual error.", "The crystal lies 7 meV per atom above another structure of this formula, a measured one (COD 2106673) in space group P2_1/c, whose strongest bonds, judged by their lengths, form layers."]}, "run_times": {"this_property": ["r²SCAN single point, 24 runs: from 8 s (6 atoms, 128 k-points) to 34 s (12 atoms, 64 k-points) on 4 vCPUs (AMD EPYC), summing to 8.2 min.", "r²SCAN single point, 30 runs (24 atoms, 32 k-points): 9 to 16 s each on 16 vCPUs (AMD EPYC), summing to 6.4 min.", "r²SCAN DFPT permittivity and Born charges with their ground state (6 atoms, 75 k-points, further k-points of its own for the field's response): 9 s on 4 vCPUs (AMD EPYC).", "phonopy, phonon spectrum and thermal properties from given force constants (6 atoms): 2 s on 4 vCPUs (AMD EPYC).", "phonopy, phonon density of states from given force constants (6 atoms): 2 s on 4 vCPUs (AMD EPYC).", "phonopy, phonon dispersion from given force constants (6 atoms): 1 s on 4 vCPUs (AMD EPYC).", "Together these used 2.3 vCPU-hours."]}}